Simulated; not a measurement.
{"formula": "Cs2PdI2Br4", "space_group": "I4/mmm", "property": "lattice thermal conductivity", "of": {"temperature_K": 300}, "method": {"name": "the phonons' Boltzmann equation with three-phonon, four-phonon and isotope scattering, and wave-like tunnelling between branches, on forces from r²SCAN+rVV10", "program": "The DFT code, phono3py 4.13 and FourPhonon 1.3, with our own scripts for the force constants", "known_error": "In our test of r²SCAN near 300 K on 7 crystals with such strongly damped phonons, it was typically a factor of 1.4 from the measured value, and mostly too low."}, "notes": ["The conductivity is a mean over directions, for the perfect lattice as it is at 0 K, whether or not that survives to this temperature.", "The force constants were fitted to the forces in 86 randomly displaced supercells, with Born charges found by perturbation theory with r²SCAN.", "The strongest bonds set the cubic forces' share, which says little of a loosely held atom.", "The carriers' medians are weighted by the heat that each mode carries, and that of the free path needn't be the product of the other two. These medians follow whichever modes still carry the heat, so more scattering can raise them.", "Branches are counted from the lowest at each wavevector.", "The phonons' mesh has 1,134 wavevectors, and a listed mode's share of the heat is that of all its equivalent wavevectors together. The modes nearest Γ also stand for the longer waves that the mesh misses, so their shares, and those of the lowest frequencies, depend on the mesh. The four-phonon rates are sampled at random, so the lifetime and share of a mode that is scattered mostly that way can be far off.", "Tunnelling between branches is in the conductivity, and is left out of the shares of the heat and of the medians.", "Wavevectors q are in the reciprocal axes of the conventional cell.", "The values leave out spin–orbit coupling.", "The remaining notes are on the crystal's structure and ground state.", "With spin–orbit coupling a gap in r²SCAN+rVV10 is usually too narrow, so it needn't be nearer the real one than the gap without."], "caution": "Some of these results are doubtful; see the notes after them.", "values": {"conductivity_W_per_m_K": 0.45, "conductivity_by_axis_W_per_m_K": {"a": 0.43, "b": 0.43, "c": 0.5}, "isotopically_pure_conductivity_W_per_m_K": 0.45, "conductivity_in_100_nm_grains_W_per_m_K": 0.42, "conductivity_by_axis_within_one_100_nm_grain_W_per_m_K": {"a": 0.4, "b": 0.4, "c": 0.48}, "frequency_below_which_heat_is_carried_in_100_nm_grains_cm-1": {"50%": 29, "90%": 57}, "percent_of_heat_by_the_lowest_three_branches_in_100_nm_grains": 64, "lattice_thermal_diffusivity_mm2_per_s": 0.39, "isochoric_heat_capacity_MJ_per_m3_K": 1.16, "heat_carriers": {"median_free_path_nm": 4.6, "median_speed_km_per_s": 1.4, "median_lifetime_ps": 3.2, "percent_of_heat_capacity_that_carries_half_the_heat": 2.5}, "frequency_below_which_heat_is_carried_cm-1": {"50%": 27, "90%": 54}, "percent_of_heat_by_frequency_cm-1": {"0 to 10": 9, "10 to 20": 26, "20 to 30": 21, "30 to 40": 18, "40 to 50": 14, "50 to 60": 5, "60 to 70": 4, "over 70": 4}, "percent_of_heat_by_branch": {"1": 24, "2": 24, "3": 19, "4": 4, "5": 6, "6": 4, "7 to 27": 19}, "modes_that_carry_the_most_heat": [{"branch": 3, "at": "q = (1/9, 0, 0)", "equivalent_wavevectors": 4, "frequency_cm-1": 10, "speed_km_per_s": 2.3, "lifetime_ps": 28, "percent_of_heat": 3.3}, {"branch": 2, "at": "q = (1/9, 0, 0)", "equivalent_wavevectors": 4, "frequency_cm-1": 9, "speed_km_per_s": 1.9, "lifetime_ps": 32, "percent_of_heat": 2.6}, {"branch": 1, "at": "q = (1/9, 0, 1/7)", "equivalent_wavevectors": 8, "frequency_cm-1": 10, "speed_km_per_s": 1.7, "lifetime_ps": 14, "percent_of_heat": 1.9}, {"branch": 3, "at": "q = (1/9, 0, 1/7)", "equivalent_wavevectors": 8, "frequency_cm-1": 16, "speed_km_per_s": 2.5, "lifetime_ps": 6.1, "percent_of_heat": 1.9}, {"branch": 3, "at": "q = (1/9, 1/9, 0)", "equivalent_wavevectors": 4, "frequency_cm-1": 18, "speed_km_per_s": 2.8, "lifetime_ps": 12, "percent_of_heat": 1.8}, {"branch": 1, "at": "q = (2/9, 1/9, 1/7)", "equivalent_wavevectors": 16, "frequency_cm-1": 12, "speed_km_per_s": 1.8, "lifetime_ps": 7.2, "percent_of_heat": 1.6}, {"branch": 1, "at": "q = (2/9, 1/9, 0)", "equivalent_wavevectors": 8, "frequency_cm-1": 11, "speed_km_per_s": 2.2, "lifetime_ps": 10, "percent_of_heat": 1.6}, {"branch": 3, "at": "q = (1/9, 1/9, 1/7)", "equivalent_wavevectors": 8, "frequency_cm-1": 19, "speed_km_per_s": 2.3, "lifetime_ps": 6.6, "percent_of_heat": 1.4}], "heat_capacity_weighted_anharmonic_linewidth_percent_of_frequency": 6.8, "that_linewidth_without_four_phonon_scattering_percent": 4.5, "cubic_forces_at_classical_thermal_displacements_percent_of_harmonic": 23, "four_phonon_percent_of_heat_carrying_phonons_scattering": 21, "tunnelling_percent_of_conductivity": 26}, "structure": {"cell": {"a": 8.414, "c": 8.887}, "sites": [["Cs", "4d", 0, 0.5, 0.25], ["Pd", "2a", 0, 0, 0], ["I", "4e", 0, 0, 0.3382], ["Br", "8h", 0.2066, 0.2066, 0]], "relaxed_in": "r²SCAN+rVV10", "starting_structure": "a calculated one from the Materials Project"}, "ground_state": {"method": "r²SCAN+rVV10", "program": "dft", "energy_above_hull_meV_per_atom": 0, "magnetic_order": "none"}, "notes_on_the_results": {"notes": ["The conductivity would be 25% higher without four-phonon scattering, and 1% lower in the relaxation-time approximation.", "Our own correction for the longest sound waves, which phono3py's mesh samples poorly, gives 5% of the conductivity.", "The grains' walls are taken to scatter every phonon. The conductivity in grains includes 0.12 W/(m K) of tunnelling, which was calculated again with the walls' scattering added to the modes' widths. The values by axis within one grain include tunnelling.", "Tunnelling isn't calculated again for the mean values without four-phonon scattering and with one isotope of each element, but is held at 0.12 W/(m K).", "By the fitted force constants, the lowest optical mode at Γ is 29 cm⁻¹, with 69% of its kinetic energy on Cs and 31% on Br; and the lowest mode of the waves that double the cell, at q = (1/2, 1/2, 0), is 21 cm⁻¹, moving the atoms mostly along c, with 49% of its kinetic energy on I, 27% on Br and 19% on Cs. Under 40 cm⁻¹ the fit can be off by tens of cm⁻¹, and can hide a weak instability. A mode can be low because its atoms are heavy, so these shares needn't show which atom is held most loosely.", "At 300 K its phonons are strongly damped. Heat then also shifts their frequencies, which is left out, and can change the value by a third or more.", "A separate calculation of its harmonic spectrum, by frozen waves, found no imaginary mode at its own wavevectors.", "The remaining notes are on the crystal's structure and ground state.", "The crystal's relaxation began in space group C2/m with 9 atoms in the primitive cell, and ended within 0.03 Å of the higher symmetry of space group I4/mmm.", "In our tests on compounds of Rh, Ir, Pd, Pt or Au with oxygen or a halogen, so narrow a gap in r²SCAN+rVV10 was typically 45 to 65% narrower than HSE06's, which may itself be too wide."]}, "run_times": {"this_property": ["Drawing of randomly displaced supercells: 1 s on 4 vCPUs (AMD EPYC).", "r²SCAN+rVV10 single point, 90 runs: from 7 s (27 atoms, 2×2×2 k-mesh) to 32 s (45 atoms, 12 k-points) on 16 vCPUs, summing to 25 min.", "r²SCAN DFPT permittivity and Born charges with their ground state (9 atoms, 72 k-points, 8×8×8 k-mesh for the density and further k-points of its own for the field's response): 3.3 min on 16 vCPUs (AMD EPYC).", "phono3py and FourPhonon, phonon Boltzmann transport with three-phonon scattering and randomly sampled four-phonon processes, after a fit of force constants to given forces (9 atoms, 1,134 three-phonon q-points): 4.8 min on 16 vCPUs (Intel Xeon).", "Together these used 8.9 vCPU-hours."]}}